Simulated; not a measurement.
{"material": "amorphous Nb₀.₆Ta₀.₄O₂.₅ on Si", "family": "amorphous insulators on silicon, germanium and other cubic channels", "design": {"channel": "Si", "host": "Nb", "guest": "Ta", "share": 0.4, "nitrogen": 0}, "what": "one cell of amorphous Nb₀.₆Ta₀.₄O₂.₅", "formula": "Nb17Ta11O70", "method": "Quenched from the melt with the learned potential PET-MAD, which also gave the vibrations, and relaxed with its cell in r²SCAN (our DFT code). The gap with vibrations is from one snapshot, so its difference from the gap at rest is noisy. A gap is at Γ. It passes over one filled level for every 20 anions, and up to as many empty ones that are spread over fewer than ten atoms. The number of empty levels that are passed over is 0 in r²SCAN, 0 in HSE06, and in dielectric-dependent PBE0 0 at rest and 1 in the snapshot. So those four gaps may not all end on the same level. With no empty level passed over in each, and the same filled ones, the gaps would be 3.63, 4.68, 5.46 and 5.01 eV. Our DFT code is version 0.2.0, and VASP is version 6.6.1, in our patched build r10. PET-MAD gives forces in two ways, as the gradient of its energy and by a quicker direct prediction, which needn't agree with it. This cell was quenched with the gradient, and the glasses in the method's own check against measurements with the direct forces. The optical permittivity is from r²SCAN in VASP.", "check_against_measurements": {"summary": "This method failed its check, against internal photoemission from one group on 12 channels and photoemission from seven groups on silicon. Between channels, a change in the insulator's conduction edge over the channel's valence edge was 0.68 eV off (root mean square), where 0.5 was allowed and predicting no change gives 0.70. A change of insulator was 0.69 eV off for electrons, against 0.64, and 0.87 for holes, against 0.92. Without silica, both were about twice as far off as predicting no change. Against internal photoemission, the conduction edges of insulators other than silica lay 0.5 eV too low on silicon, on average, and 0.5 eV too high on germanium. Barriers for holes were 0.7 eV too high on average, and Al₂O₃'s and HfO₂'s on silicon 0.9 to 2.3 eV too high. Nine of the alloy channels weren't compared, SiGe among them. The channel's gap, which the barrier for electrons subtracts, is unchecked, as are the density, the permittivity and the bonds.", "properties": {}}, "caveats": ["By our own rule, a cell is partly crystallised if its cations' strongest Bragg peak is over half a perfect crystal's. Glassy ones have 0.15 to 0.4 of it, and some lie between.", "The hybrid's gaps of these glasses can miss those of real films by about 2 eV either way. Silica's is 9.9 eV against a measured 8.9 (Afanas'ev and Stesmans, 2000)."], "quench_ps": 13.8, "partly_crystallised": false, "density_g_cm3": 4.841, "optical_permittivity_zz": 3.966, "gap_ev": {"r2scan": 3.635, "hse06": 4.679, "dielectric_dependent_pbe0": 5.462, "dielectric_dependent_pbe0_with_vibrations": 5.206}, "cations": {"Nb": {"anions_around": 5.529, "median_bond_angstrom": 1.957}, "Ta": {"anions_around": 5.182, "median_bond_angstrom": 1.922}}, "largest_force_left_ev_angstrom": 0.021, "structure_from_learned_potential": {"lattice_angstrom": [[11.768, 0.0, 0.0], [0.0, 11.768, 0.0], [0.0, 0.0, 11.768]], "sites_fractional": [["O", 0.367, 0.0566, 0.1125], ["Nb", 0.2972, 0.9674, 0.5963], ["Nb", 0.3565, 0.1538, 0.2311], ["O", 0.9608, 0.6129, 0.0068], ["Nb", 0.4949, 0.6349, 0.8844], ["Nb", 0.0848, 0.6378, 0.9129], ["O", 0.1706, 0.6598, 0.7597], ["O", 0.4509, 0.7103, 0.2472], ["O", 0.6452, 0.6195, 0.8395], ["O", 0.9939, 0.7229, 0.4255], ["O", 0.4396, 0.7366, 0.5439], ["O", 0.7205, 0.2769, 0.294], ["O", 0.7127, 0.7355, 0.3689], ["O", 0.9983, 0.996, 0.8791], ["O", 0.2655, 0.2644, 0.5841], ["Ta", 0.8267, 0.6716, 0.0925], ["O", 0.06, 0.2132, 0.4775], ["O", 0.2981, 0.58, 0.5619], ["O", 0.2098, 0.1388, 0.2982], ["Nb", 0.8861, 0.8678, 0.8524], ["O", 0.8262, 0.6247, 0.5532], ["Ta", 0.6697, 0.0915, 0.938], ["O", 0.3908, 0.2974, 0.1739], ["O", 0.5694, 0.2132, 0.5042], ["O", 0.9245, 0.1314, 0.0668], ["O", 0.4091, 0.6422, 0.7524], ["O", 0.5312, 0.9032, 0.1448], ["O", 0.4773, 0.1107, 0.3198], ["O", 0.3755, 0.2377, 0.8964], ["Ta", 0.1281, 0.1847, 0.6321], ["O", 0.3197, 0.8183, 0.0945], ["Ta", 0.0094, 0.1393, 0.9391], ["O", 0.6112, 0.2536, 0.9415], ["Nb", 0.2816, 0.7034, 0.6592], ["O", 0.5688, 0.9019, 0.3795], ["O", 0.6452, 0.3443, 0.7281], ["O", 0.6948, 0.0418, 0.5522], ["Ta", 0.4191, 0.2857, 0.555], ["Nb", 0.0702, 0.0939, 0.3771], ["O", 0.7835, 0.9851, 0.911], ["O", 0.8969, 0.6918, 0.2305], ["Ta", 0.1324, 0.7875, 0.3862], ["Nb", 0.8652, 0.0453, 0.5943], ["O", 0.3224, 0.5165, 0.2229], ["Ta", 0.7531, 0.6079, 0.702], ["O", 0.7242, 0.0662, 0.3165], ["O", 0.6738, 0.1169, 0.7725], ["Nb", 0.84, 0.6568, 0.3948], ["O", 0.7648, 0.5242, 0.0923], ["O", 0.9181, 0.2621, 0.869], ["Ta", 0.7424, 0.4198, 0.2187], ["O", 0.1291, 0.2107, 0.8091], ["O", 0.4262, 0.6115, 0.0353], ["O", 0.2174, 0.8124, 0.5242], ["O", 0.9944, 0.1022, 0.6724], ["O", 0.0627, 0.4801, 0.8539], ["Ta", 0.9667, 0.3831, 0.7775], ["Nb", 0.664, 0.2088, 0.6444], ["O", 0.8158, 0.2129, 0.605], ["O", 0.7072, 0.1158, 0.0952], ["O", 0.4223, 0.0221, 0.5339], ["O", 0.8301, 0.7914, 0.9835], ["O", 0.8077, 0.5065, 0.3374], ["O", 0.3962, 0.3221, 0.3937], ["Nb", 0.5167, 0.3171, 0.8352], ["O", 0.4745, 0.22, 0.6993], ["Ta", 0.4214, 0.917, 0.0169], ["Nb", 0.3162, 0.6632, 0.1407], ["O", 0.1968, 0.6381, 0.0234], ["Nb", 0.8129, 0.1732, 0.2009], ["Nb", 0.2646, 0.1314, 0.8783], ["Nb", 0.5784, 0.7962, 0.2501], ["O", 0.6164, 0.5925, 0.6157], ["O", 0.1592, 0.1408, 0.0035], ["O", 0.4795, 0.4607, 0.8769], ["O", 0.1676, 0.045, 0.5258], ["Nb", 0.4715, 0.5883, 0.5405], ["O", 0.6805, 0.7285, 0.1475], ["O", 0.1097, 0.9293, 0.3304], ["Ta", 0.438, 0.4248, 0.2751], ["O", 0.5813, 0.4366, 0.203], ["O", 0.2553, 0.0815, 0.7126], ["O", 0.4495, 0.4264, 0.6071], ["O", 0.313, 0.9834, 0.9109], ["Nb", 0.6054, 0.0513, 0.4122], ["O", 0.2067, 0.7086, 0.2736], ["O", 0.8242, 0.7312, 0.7644], ["O", 0.3243, 0.8576, 0.7081], ["O", 0.4805, 0.7932, 0.9254], ["O", 0.4932, 0.5309, 0.3935], ["O", 0.0444, 0.3359, 0.6528], ["O", 0.8573, 0.9266, 0.6971], ["O", 0.9514, 0.1333, 0.2808], ["O", 0.843, 0.4787, 0.742], ["O", 0.5375, 0.0155, 0.9441], ["O", 0.9409, 0.0043, 0.4675], ["O", 0.8461, 0.3229, 0.1394], ["O", 0.0267, 0.7813, 0.8742]]}, "structure_after_r2scan": {"lattice_angstrom": [[11.62, 0.018, -0.025], [0.018, 12.152, -0.16], [-0.025, -0.16, 11.394]], "sites_fractional": [["O", 0.3625, 0.0724, 0.082], ["Nb", 0.3073, 0.9709, 0.6019], ["Nb", 0.3503, 0.1556, 0.2189], ["O", 0.9486, 0.61, 0.9835], ["Nb", 0.5021, 0.6251, 0.8845], ["Nb", 0.0858, 0.6455, 0.9094], ["O", 0.1788, 0.677, 0.7596], ["O", 0.4471, 0.7199, 0.2563], ["O", 0.6574, 0.6145, 0.8509], ["O", 0.988, 0.7289, 0.425], ["O", 0.4509, 0.723, 0.5356], ["O", 0.7365, 0.2898, 0.307], ["O", 0.7095, 0.7352, 0.367], ["O", 0.9913, 0.9945, 0.8817], ["O", 0.2681, 0.2509, 0.5898], ["Ta", 0.8179, 0.6667, 0.0806], ["O", 0.0632, 0.2037, 0.4846], ["O", 0.2954, 0.5852, 0.5564], ["O", 0.2084, 0.1308, 0.2946], ["Nb", 0.884, 0.8682, 0.8535], ["O", 0.8279, 0.6198, 0.5487], ["Ta", 0.6673, 0.0892, 0.9392], ["O", 0.3695, 0.2982, 0.1674], ["O", 0.5706, 0.2203, 0.5011], ["O", 0.9089, 0.1332, 0.0606], ["O", 0.4192, 0.638, 0.7451], ["O", 0.5288, 0.9049, 0.1422], ["O", 0.4728, 0.1124, 0.3082], ["O", 0.3726, 0.2331, 0.9016], ["Ta", 0.1339, 0.1732, 0.6444], ["O", 0.3241, 0.8192, 0.0917], ["Ta", 0.0073, 0.1378, 0.9378], ["O", 0.6052, 0.2497, 0.9482], ["Nb", 0.2902, 0.709, 0.653], ["O", 0.5753, 0.9084, 0.3797], ["O", 0.6476, 0.348, 0.7382], ["O", 0.6862, 0.0491, 0.5627], ["Ta", 0.4185, 0.2865, 0.5539], ["Nb", 0.0678, 0.0899, 0.3772], ["O", 0.7717, 0.9754, 0.9157], ["O", 0.8935, 0.6893, 0.2197], ["Ta", 0.1264, 0.7944, 0.3889], ["Nb", 0.859, 0.0485, 0.6003], ["O", 0.323, 0.5231, 0.2197], ["Ta", 0.7628, 0.6038, 0.7033], ["O", 0.7177, 0.0819, 0.3247], ["O", 0.705, 0.1324, 0.7793], ["Nb", 0.8377, 0.6558, 0.3879], ["O", 0.7563, 0.5224, 0.0843], ["O", 0.9379, 0.278, 0.8827], ["Ta", 0.7348, 0.4182, 0.2082], ["O", 0.1407, 0.194, 0.8245], ["O", 0.427, 0.62, 0.0357], ["O", 0.2184, 0.8167, 0.5278], ["O", 0.9875, 0.1083, 0.6863], ["O", 0.0873, 0.4894, 0.8491], ["Ta", 0.982, 0.3908, 0.7861], ["Nb", 0.6706, 0.2195, 0.6476], ["O", 0.8175, 0.2173, 0.5923], ["O", 0.6919, 0.1152, 0.1039], ["O", 0.4269, 0.0288, 0.5271], ["O", 0.8269, 0.7917, 0.9845], ["O", 0.8048, 0.5112, 0.3262], ["O", 0.3871, 0.3218, 0.3914], ["Nb", 0.511, 0.3155, 0.8442], ["O", 0.4821, 0.2208, 0.702], ["Ta", 0.4276, 0.9073, 0.003], ["Nb", 0.3158, 0.6722, 0.1457], ["O", 0.1885, 0.6464, 0.0326], ["Nb", 0.8057, 0.1789, 0.2044], ["Nb", 0.2714, 0.1164, 0.9069], ["Nb", 0.5783, 0.7999, 0.2499], ["O", 0.6214, 0.5783, 0.6204], ["O", 0.1496, 0.1311, 0.0229], ["O", 0.481, 0.4613, 0.8836], ["O", 0.1671, 0.038, 0.534], ["Nb", 0.4755, 0.5788, 0.5436], ["O", 0.6692, 0.7238, 0.1385], ["O", 0.1034, 0.9295, 0.3284], ["Ta", 0.4283, 0.4213, 0.2694], ["O", 0.5714, 0.4187, 0.191], ["O", 0.2686, 0.0766, 0.7236], ["O", 0.4394, 0.4242, 0.613], ["O", 0.3044, 0.9639, 0.9055], ["Nb", 0.5958, 0.0563, 0.4177], ["O", 0.2039, 0.7135, 0.2771], ["O", 0.8272, 0.7313, 0.7605], ["O", 0.3518, 0.8575, 0.698], ["O", 0.4877, 0.7873, 0.9185], ["O", 0.497, 0.5176, 0.3922], ["O", 0.0591, 0.3249, 0.6662], ["O", 0.855, 0.9269, 0.6951], ["O", 0.9501, 0.1373, 0.2792], ["O", 0.857, 0.4816, 0.7409], ["O", 0.5316, 0.0164, 0.9257], ["O", 0.9354, 0.0084, 0.4691], ["O", 0.8232, 0.3167, 0.1185], ["O", 0.0266, 0.7861, 0.8788]]}, "run_times": ["r²SCAN and HSE06 on the channel's crystal in our DFT code (8 atoms): 26 s on 16 vCPUs (Intel Xeon).", "melt and quench of the insulator on the channel with PET-MAD, 10 runs (209 atoms): 807 to 1,215 s each on 16 vCPUs (AMD EPYC).", "r²SCAN relaxation of the stack in our DFT code, 10 runs (209 atoms): 118 to 696 s each on 16 vCPUs (AMD EPYC, Intel Xeon).", "melt, quench and vibrations of the glass with PET-MAD, on its energy's gradient, 6 runs (98 atoms): 3,064 to 4,422 s each on 4 vCPUs (AMD EPYC).", "r²SCAN relaxation of the glass in our DFT code, 6 runs (98 atoms): 240 to 503 s each on 16 vCPUs (AMD EPYC, Intel Xeon).", "levels of the glass in our DFT code, once with HSE06 and twice with dielectric-dependent PBE0, 6 runs (98 atoms): 241 to 470 s each on 16 vCPUs (AMD EPYC, Intel Xeon)."]}